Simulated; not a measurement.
{"formula": "RbAmS4", "space_group": "P4/nbm", "property": "relaxed structure and formation energy", "method": {"name": "r²SCAN+rVV10", "program": "dft", "known_error": "On compounds of Pa to Cm in our tests, with or without rVV10, it missed over 50 measured formation enthalpies by 0.07 to 0.08 eV per atom and 147 volumes by 2.2% on average."}, "notes": ["DFT took every step of the relaxation. No distortion of lower symmetry was looked for, except any that an order of spins or orbitals brings, so the crystal may be unstable against one.", "The values with spin–orbit coupling rest on a further run, with no atom moved and the spins started along c. All the others leave it out. With Pa to Cm we haven't tested the coupling's effect on the formation energy against measurement, and it can differ much between functionals and between programs.", "The hull is built from a list of measured and predicted phases of these elements, in the same method. Most of those were relaxed by a learned potential and then loosely by DFT, which in a few left the potential's cell as it was.", "In our tests the cohesive energies of Th to Cm missed by up to 1 eV per atom.", "The density takes Am's mass number as 243.", "The states at the Fermi level are averaged over about 0.1 eV.", "Our list of phases has no other structure of this formula, so none was compared.", "Nearly all the compounds of Am from which the hull is built are copies of like elements' compounds, so a missing competing phase is likelier than usual.", "A partly filled 5f shell has several states in r²SCAN, and a calculation can end in one that is up to 0.1 eV per atom above the lowest, with another gap and another ranking of the magnetic orders. In our tests against measurement, r²SCAN bound trivalent americium too weakly, by about 0.8 eV for each Am atom, and tetravalent by 0.4. So it can make americium divalent where it really isn't.", "The moments on americium are the spins alone, without the orbital moment. In trivalent americium, the usual kind, the orbital moment cancels the spin, so americium may really have no moment.", "Americium has no stable isotope, so this crystal is radioactive.", "r²SCAN puts the filled 5f levels of americium too high and the empty ones too low, which can close a gap, and then makes its magnetic order unreliable.", "Its two gaps alone don't show whether spin–orbit coupling has inverted the bands.", "r²SCAN+rVV10 can give a metal moments that are too large, or that the real one lacks, and can choose the wrong order."], "caution": "Some of these results are doubtful; see the notes after them.", "structure": {"origin_choice": 2, "cell": {"a": 5.97, "c": 8.266}, "sites": [["Rb", "2a", 0.25, 0.25, 0], ["Am", "2b", 0.25, 0.25, 0.5], ["S", "8m", 0.1261, 0.8739, 0.2971]], "relaxed_in": "r²SCAN+rVV10", "before_relaxation": {"source": "a guess, made by putting other elements into another crystal's structure, with its cell estimated from like compounds, by learned potentials and a fit to DFT's volumes", "space_group": "P4/nbm", "origin_choice": 2, "cell": {"a": 6.044, "c": 8.303}, "sites": [["Rb", "2a", 0.25, 0.25, 0], ["Am", "2b", 0.25, 0.25, 0.5], ["S", "8m", 0.1265, 0.8735, 0.3009]]}}, "values": {"formation_energy_eV_per_atom": -1.285, "energy_above_hull_meV_per_atom": 2, "cohesive_energy_eV_per_atom": 3.91, "band_gap_eV": 0.0, "states_at_fermi_level_per_eV_per_atom": 0.46, "unenhanced_sommerfeld_coefficient_mJ_per_K2_per_mol_of_atoms": 1.08, "density_g_per_cm3": 5.15, "volume_Å3_per_atom": 24.55, "magnetic_order": "ferromagnetic", "kind_of_order_is_decided_in_this_method": false, "net_moment_μB_per_formula_unit": 6.0, "formation_energy_with_spin_orbit_eV_per_atom": -1.305, "band_gap_with_spin_orbit_eV": 0.11, "dimensions_of_bonding": 3, "is_polar": false, "nearest_neighbours_Å": {"S–S": 2.09, "Am–S": 2.9, "Rb–S": 3.41}, "neighbours": {"Rb": "8 S at 3.41 Å", "Am": "8 S at 2.90 Å [AmS₈ square antiprism]", "S": "1 S at 2.09 Å, 2 Am at 2.90 Å and 2 Rb at 3.41 Å"}, "lowest_mixture_of_other_formulas": [{"formula": "Rb2S5", "space_group": "P2_12_12_1", "share_of_atoms": 0.583, "formation_energy_eV_per_atom": -0.74, "structure_is_from": "the Materials Project"}, {"formula": "Am3S4", "space_group": "I-43d", "share_of_atoms": 0.275, "formation_energy_eV_per_atom": -2.194, "structure_is_by_analogy": true}, {"formula": "Am10S19", "space_group": "P4_2/n", "share_of_atoms": 0.142, "formation_energy_eV_per_atom": -1.781, "structure_is_by_analogy": true}], "energy_above_that_mixture_meV_per_atom": 2}, "notes_on_the_results": {"notes": ["Through its 8 S, Am shares edges with 4 Am. That count leaves out Rb.", "The formation energy is relative to bcc Rb, double hcp Am (antiferromagnetic in r²SCAN+rVV10, unlike the real metal) and orthorhombic S₈.", "The relaxed crystal is itself among the listed phases, one built by analogy with a form of RbSmS₄.", "The magnetic order is undecided, since the lowest states are too close to rank with confidence."]}, "run_times": {"relaxation_and_ground_state": ["r²SCAN+rVV10 single point, 6 runs (12 atoms, spin-polarised): from 33 s to 86 s (both of those: 64 k-points, light settings) on 4 vCPUs (Intel Xeon), summing to 5.2 min.", "r²SCAN+rVV10 single point, 16 runs (spin-polarised): from 10 s (12 atoms, 150 k-points, light settings) to 2.3 min (24 atoms, 144 k-points) on 16 vCPUs, summing to 11 min.", "r²SCAN+rVV10 relaxation, 2 runs (12 atoms, 150 k-points, spin-polarised): 78 s (6 steps) and 2.9 min (9 steps) on 16 vCPUs (Intel Xeon).", "r²SCAN+rVV10 single point with band energies, 2 runs (12 atoms, 288 k-points, spin-polarised): 39 s (bands at 11 k-points) and 47 s (bands at 97 k-points) on 16 vCPUs (Intel Xeon).", "r²SCAN+rVV10 single point with density of states (12 atoms, 64 k-points, 512-point k-mesh for the density of states, spin-polarised): 31 s on 16 vCPUs (Intel Xeon).", "r²SCAN+rVV10+SOC single point with density of states (12 atoms, 64 k-points, 512-point k-mesh for the density of states): 2.3 min on 16 vCPUs (Intel Xeon).", "r²SCAN+rVV10+SOC single point with band energies, 2 runs (12 atoms, 64 k-points): 99 s (bands at 17 k-points) and 5.6 min (with a search for the band edges over many further k-points) on 16 vCPUs (Intel Xeon).", "Together these used 7.6 vCPU-hours."]}}